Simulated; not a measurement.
{"formula": "CuNi2IrO6", "space_group": "R3", "property": "lattice thermal conductivity", "of": {"temperature_K": 300}, "method": {"name": "the phonons' Boltzmann equation with three-phonon, four-phonon and isotope scattering but none by electrons or spins, and wave-like tunnelling between branches, on forces from r²SCAN+U", "program": "The DFT code, phono3py 4.13 and FourPhonon 1.3, with our own scripts for the force constants", "known_error": "In our test on six metals, against the lattice's part in published calculations that have the electrons' scattering, three came within 15% and three were about 2 to 4 times too high, and four carbides and nitrides that we checked for their high values were 4 to 9 times too high."}, "notes": ["The crystal is taken as perfectly ordered, and any mixing of its elements on one kind of site, as in a solid solution, would usually lower the conductivity, and greatly if their masses differ widely.", "The conductivity is a mean over directions, for the perfect lattice as it is at 0 K, whether or not that survives to this temperature.", "The force constants were fitted to the forces in 142 randomly displaced supercells, without the long-range forces of Born charges, which need a gap.", "The forces are those of the ferrimagnetic state that was calculated, at 0 K. Heat that the spins carry is left out, and so is their scattering of phonons. That scattering would lower the lattice's part, above all where the spins are disordered.", "The strongest bonds set the cubic forces' share, which says little of a loosely held atom.", "The carriers' medians are weighted by the heat that each mode carries, and that of the free path needn't be the product of the other two. These medians follow whichever modes still carry the heat, so more scattering can raise them.", "Branches are counted from the lowest at each wavevector.", "The phonons' mesh has 1,089 wavevectors, and a listed mode's share of the heat is that of all its equivalent wavevectors together. The modes nearest Γ also stand for the longer waves that the mesh misses, so their shares, and those of the lowest frequencies, depend on the mesh.", "Tunnelling between branches is in the conductivity, and is left out of the shares of the heat and of the medians.", "An element's sites are numbered in the order in which the structure lists them.", "The heat capacity and the diffusivity too are the vibrations' alone.", "The supercells' electrons are smeared by 0.2 eV, which weakens any anomaly that comes from the Fermi surface.", "Wavevectors q are in the reciprocal axes of the conventional cell.", "The values leave out spin–orbit coupling.", "The remaining notes are on the crystal's structure and ground state.", "r²SCAN binds monovalent Cu in oxides too weakly against divalent Cu and the metal, by about 0.1 eV for each Cu atom in our test against measurement. So it makes Cu₂O unstable against CuO and Cu, though the real one is stable.", "The magnetic orders were compared without spin–orbit coupling, which is strong on Ir, and can change which is lowest.", "r²SCAN+U can choose the wrong magnetic order, or give one to a crystal that really has none."], "caution": "Some of these results are doubtful; see the notes after them.", "values": {"conductivity_W_per_m_K": 9.2, "conductivity_by_axis_W_per_m_K": {"a": 9.2, "b": 9.2, "c": 9.3}, "isotopically_pure_conductivity_W_per_m_K": 9.3, "conductivity_in_100_nm_grains_W_per_m_K": 5.6, "frequency_below_which_heat_is_carried_in_100_nm_grains_cm-1": {"50%": 87, "90%": 193}, "percent_of_heat_by_the_lowest_three_branches_in_100_nm_grains": 85, "lattice_thermal_diffusivity_mm2_per_s": 2.9, "isochoric_heat_capacity_MJ_per_m3_K": 3.21, "heat_carriers": {"median_free_path_nm": 49, "median_speed_km_per_s": 3.1, "median_lifetime_ps": 14, "percent_of_heat_capacity_that_carries_half_the_heat": 0.76}, "frequency_below_which_heat_is_carried_cm-1": {"50%": 69, "90%": 136}, "percent_of_heat_by_frequency_cm-1": {"0 to 25": 6, "25 to 50": 29, "50 to 75": 20, "75 to 100": 20, "100 to 125": 12, "125 to 150": 4, "150 to 175": 2, "175 to 200": 2, "200 to 225": 2, "over 225": 4}, "percent_of_heat_by_branch": {"1": 21, "2": 40, "3": 30, "4": 1, "5": 1, "6": 1, "7 to 30": 6}, "modes_that_carry_the_most_heat": [{"branch": 3, "at": "q = (1/11, 0, 0)", "equivalent_wavevectors": 6, "frequency_cm-1": 42, "speed_km_per_s": 6.0, "lifetime_ps": 51, "percent_of_heat": 7.6}, {"branch": 2, "at": "q = (1/11, 0, 0)", "equivalent_wavevectors": 6, "frequency_cm-1": 23, "speed_km_per_s": 3.5, "lifetime_ps": 90, "percent_of_heat": 4.4}, {"branch": 2, "at": "q = (1/11, 0, 1/3)", "equivalent_wavevectors": 6, "frequency_cm-1": 34, "speed_km_per_s": 3.3, "lifetime_ps": 87, "percent_of_heat": 3.9}, {"branch": 3, "at": "q = (0, 0, 1/3)", "equivalent_wavevectors": 2, "frequency_cm-1": 47, "speed_km_per_s": 5.6, "lifetime_ps": 62, "percent_of_heat": 3.7}, {"branch": 2, "at": "q = (0, 1/11, 1/3)", "equivalent_wavevectors": 6, "frequency_cm-1": 35, "speed_km_per_s": 3.4, "lifetime_ps": 46, "percent_of_heat": 2.1}, {"branch": 3, "at": "q = (1/11, 0, 1/3)", "equivalent_wavevectors": 6, "frequency_cm-1": 63, "speed_km_per_s": 5.7, "lifetime_ps": 16, "percent_of_heat": 2.1}, {"branch": 2, "at": "q = (1/11, 1/11, 0)", "equivalent_wavevectors": 6, "frequency_cm-1": 39, "speed_km_per_s": 3.3, "lifetime_ps": 52, "percent_of_heat": 1.9}, {"branch": 1, "at": "q = (0, 1/11, 1/3)", "equivalent_wavevectors": 6, "frequency_cm-1": 32, "speed_km_per_s": 3.1, "lifetime_ps": 49, "percent_of_heat": 1.9}], "heat_capacity_weighted_anharmonic_linewidth_percent_of_frequency": 1.6, "cubic_forces_at_classical_thermal_displacements_percent_of_harmonic": 16, "four_phonon_percent_of_heat_carrying_phonons_scattering": 5, "tunnelling_percent_of_conductivity": 2}, "structure": {"cell": {"a": 5.045, "c": 13.632}, "sites": [["Cu", "3a", 0, 0, 0], ["Ni", "3a", 0, 0, 0.2015], ["Ni", "3a", 0, 0, 0.7081], ["Ir", "3a", 0, 0, 0.5083], ["O", "9b", 0.0018, 0.6996, 0.602], ["O", "9b", 0.0142, 0.3614, 0.7715]], "relaxed_in": "r²SCAN+U (U = 2.4 eV on Ni)", "starting_structure": "a calculated one from the Alexandria database"}, "ground_state": {"method": "r²SCAN+U", "program": "dft", "energy_above_hull_meV_per_atom": 64, "magnetic_order": "ferrimagnetic"}, "notes_on_the_results": {"notes": ["Those differ slightly, which adds to the error of any difference between the runs, and can by itself fail a check.", "In r²SCAN+U the crystal has no gap, or one of under 0.1 eV. Heat that electrons carry, which is most of a good metal's, is left out, and so is their scattering of phonons. In our test, InAs, InSb and black phosphorus, whose calculated gaps are under 0.1 eV, came within 13% of their measured conductivities. Cu, TiC and θ-TaN came within 15% of the lattice's part in published calculations that have that scattering, but W was 4 times as high. Al was about 2 to 3.5 times as high as published even without it. TiN, HfN, TaC and NbC, which were checked for their high values, were 4 to 9 times as high as published lattice parts.", "The conductivity would be 5% higher without four-phonon scattering, and 1% lower in the relaxation-time approximation.", "Our own correction for the longest sound waves, which phono3py's mesh samples poorly, gives 13% of the conductivity.", "The grains' walls are taken to scatter every phonon. The conductivity in grains includes 0.21 W/(m K) of tunnelling, which was calculated again with the walls' scattering added to the modes' widths.", "By the fitted force constants, the lowest optical mode at Γ is 163 cm⁻¹, moving the atoms mostly along c, with 40% of its kinetic energy on Cu, 38% on Ni (27% on Ni1 and 11% on Ni2) and 19% on Ir; and the lowest mode of the waves that double the cell, at q = (0, 0, 3/2), is 92 cm⁻¹, moving the atoms mostly perpendicular to c, with 58% of its kinetic energy on Ir, 20% on Ni (17% on Ni1) and 19% on O (11% on O2). A mode can be low because its atoms are heavy, so these shares needn't show which atom is held most loosely.", "A separate calculation of its harmonic spectrum, by frozen waves, found no imaginary mode at its own wavevectors.", "The remaining notes are on the crystal's structure and ground state.", "The crystal comes out as a metal with its U, which suits insulators: a U favours moments, and an order of charges or orbitals that would open a gap can be missed.", "Spin–orbit coupling takes the ground state's density of states at the Fermi level from 0.17 to 0.22 per eV per atom."]}, "run_times": {"this_property": ["Drawing of randomly displaced supercells: 2 s on 4 vCPUs (AMD EPYC).", "r²SCAN+U single point, 144 runs (spin-polarised): from 41 s (30 atoms, 50 k-points) to 4.0 min (50 atoms, 98 k-points) on 16 vCPUs (Intel Xeon), summing to 4.1 h.", "r²SCAN+U single point, 2 runs (50 atoms, 40 k-points, spin-polarised): 11 to 12 min each on 16 vCPUs (Intel Xeon).", "phono3py and FourPhonon, phonon Boltzmann transport with three-phonon scattering and randomly sampled four-phonon processes, after a fit of force constants to given forces (10 atoms, 1,089 three-phonon q-points): 3.6 min on 16 vCPUs (Intel Xeon).", "Together these used 73 vCPU-hours."]}}